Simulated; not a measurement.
{"formula": "Cu2In2SeS3", "space_group": "C2", "property": "point defect", "of": {"defect": "N on S's site", "site": ["S", "2b", 0, 0.2086, 0.5]}, "method": {"name": "DD-RSH-CAM supercell at one k-point, with the atoms held where r²SCAN left them after a search in PBEsol, and corrected for its size", "program": "VASP 6.6.1, with our DFT code for the band gap and the permittivities, and pydefect 0.10.1 for the correction", "known_error": "Four deep acceptors' levels were 0.4 to 1.2 eV deeper than measured."}, "notes": ["Those differ slightly, which adds to the error of any difference between the runs, and can by itself fail a check.", "Only the nearest neighbours are listed, so longer bonds may be left out.", "The remaining notes are on the crystal's structure and ground state.", "r²SCAN puts Cu's and Ag's filled d levels too high, so such a compound's gap is typically 0.6 to 1.1 eV too narrow, and can close."], "caution": "Some of these results are doubtful; see the notes after them.", "values": {"host_band_gap_eV": 1.5, "stable_charges": [0, -1], "transition_levels": [{"charges": "0/-1", "above_valence_band_eV": 1.25, "below_conduction_band_eV": 0.25}]}, "structure": {"cell": {"a": 12.565, "b": 5.593, "c": 5.586, "beta": 116.28}, "sites": [["Cu", "4c", 0.1324, 0, 0.3984], ["In", "4c", 0.1263, 0.4805, 0.8717], ["Se", "2a", 0, 0.7727, 0], ["S", "2b", 0, 0.2086, 0.5], ["S", "4c", 0.25, 0.7368, 0.7243]], "relaxed_in": "r²SCAN", "starting_structure": "a calculated one from the Open Quantum Materials Database"}, "ground_state": {"method": "r²SCAN", "program": "our DFT code", "energy_above_hull_meV_per_atom": 3, "magnetic_order": "none"}, "notes_on_the_results": {"notes": ["Charges from +1 to −1 were calculated, in a supercell of 48 atoms whose images lie 10.5 Å apart. There, at one mean-value k-point, away from Γ, VASP relaxed seven defect structures with PBEsol, and then, with r²SCAN, the best at each charge that the defect held. A relaxation stops, often at its first step in the second functional, once it is predicted to gain under 4 meV more in the first or 8 meV in the second, and that gain is counted. One that runs out of steps may have up to 50 meV left. The size correction (after Kumagai and Oba) uses a static permittivity of 11.1 to 11.9 by axis, from our DFT code's perturbation theory with r²SCAN. That functional gives this crystal a direct gap of only 0.29 eV, so the permittivity is a rough one, from a coarse k-mesh that avoids the points of high symmetry. Of two sites it is on the one that is lowest at a charge of −1, by 0.04 eV in PBEsol. Its other charges were started only there, and on another site its levels may differ.", "VASP then ran DD-RSH-CAM on two of the defect's structures and on the perfect cell, with the atoms held. Those are the states that were stable in r²SCAN or might become so, and the hybrid hasn't tested any other charge. The valence-band top is the perfect cell's highest level, moved by r²SCAN's step from its k-point to the true top, and the gap of 1.5 eV is DD-RSH-CAM's by our DFT code. DD-RSH-CAM's share of exact exchange falls from 100% at short range to 10% at long range, which is the inverse of the crystal's electronic permittivity, and is half way between at 0.4 Å. In our tests DD-RSH-CAM gives Cu₂O its measured gap, but makes those of CuCl, CuBr and CuI 0.5 to 0.8 eV too wide.", "As the Fermi level rises through the gap, the defect's charge goes from 0 to −1. (0/−1) lies 1.25 eV above the valence-band top and 0.25 eV below the conduction-band bottom. No positive state was found to be stable in the gap.", "Counting from the valence-band top, the study from r²SCAN's energies, in HSE06's gap of 1.1 eV, has (0/−1) at 0.18 eV. That puts (0/−1) 0.90 eV below HSE06's conduction-band bottom.", "At a charge of −1, it has 2 Cu at 1.95 Å and 2 In at 2.11 Å, where S had 2 Cu at 2.30 Å and 2 In at 2.49 Å. At a charge of 0, with one unpaired electron and 88% of the atoms' spin on one Cu, it has 2 Cu at 1.95 Å and 2 In at 2.12 Å, where S had 2 Cu at 2.30 Å and 2 In at 2.49 Å.", "At a charge of 0, DD-RSH-CAM leaves a force of 1.3 eV/Å, net of any in the perfect cell, on an atom, so that state might gain up to some tenths of an eV by relaxing."]}, "run_times": {"this_property": ["Our DFT code, r²SCAN DFPT permittivity and Born charges with their ground state (8 atoms, 216 k-points, 1,617-point k-mesh for the density and further k-points of its own for the field's response): 8 s on one H100 GPU.", "Our DFT code, RPA@r²SCAN dielectric matrix at one q-point with its ground state (8 atoms, 4 k-points, 734 empty bands, 150 eV screening cutoff): 14 s on 16 vCPUs (AMD EPYC).", "Our DFT code, DD-RSH-CAM single point (8 atoms, 100 k-points): 2.0 min on 16 vCPUs (AMD EPYC).", "Our DFT code, r²SCAN single point (8 atoms, 48 k-points): 8 s on 4 vCPUs (AMD EPYC).", "Our DFT code, HSE06 single point (8 atoms, 100 k-points): 77 s on 16 vCPUs (AMD EPYC).", "Our DFT code, r²SCAN single point with band energies (8 atoms, 135 k-points, bands at 4 k-points): 17 s on 4 vCPUs (AMD EPYC).", "Our DFT code, r²SCAN DFPT permittivity and Born charges with their ground state (8 atoms, 48 k-points): 1.9 min on 16 vCPUs (AMD EPYC).", "Our DFT code, r²SCAN DFPT Γ-point phonons with their ground state (8 atoms, 48 k-points): 12 min on 16 vCPUs (AMD EPYC).", "pydefect, finite-size charge corrections, 7 runs: 1 to 2 s each on 4 vCPUs (AMD EPYC), summing to 13 s.", "Its runs, timed or not, include those on the perfect crystal, and the semilocal search for the defect's structures."]}}